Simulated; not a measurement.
{"formula": "Zr3Pd", "space_group": "Pm-3n", "property": "Bader charges", "method": {"name": "r²SCAN, with Bader's analysis of the density", "program": "our DFT code", "known_error": "In our tests on over 100 crystals, our DFT code's and VASP's mean charges of an element differed by 0.01 e in the median, and by about 0.3 e at most, in perchlorates, where our DFT code's match a calculation with all the electrons."}, "notes": ["A Bader charge is not an oxidation state: in a salt it's usually smaller, and in an alloy it also counts how the atoms share the space.", "Our own script averages the atoms' charges, and gives any maximum of the density on a bond between two like atoms of a non-metal or metalloid to those atoms.", "Electrons between the atoms, as in an electride, count as an atom's unless the density has a maximum there."], "structure": {"cell": {"a": 5.473}, "sites": [["Zr", "6c", 0.25, 0, 0.5], ["Pd", "2a", 0, 0, 0]], "relaxed_in": "r²SCAN", "starting_structure": "a calculated one from the Alexandria database"}, "values": {"mean_charges_e": {"Zr": 0.71, "Pd": -2.12}, "mean_basin_volumes_Å3": {"Zr": 18.2, "Pd": 27.2}}, "ground_state": {"method": "r²SCAN", "program": "our DFT code", "energy_above_hull_meV_per_atom": 75, "magnetic_order": "none"}, "notes_on_the_results": {"notes": ["The remaining notes are on the crystal's structure and ground state.", "Another structure of this formula, one from Alexandria in space group Cmcm, lies 50 meV per atom below the crystal."]}, "run_times": {"this_property": ["Our DFT code, r²SCAN single point with Bader charges (8 atoms, 9×9×9 k-mesh): 27 s on 4 vCPUs (Intel Xeon)."]}}